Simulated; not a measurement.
{"formula": "Sr6Br5Cl7", "space_group": "Amm2", "property": "band gap", "method": {"name": "HSE06, without phonons or spin–orbit coupling, but for the values that name the coupling", "program": "dft"}, "values": {"band_gap_eV": 6.13, "gap_type": "direct", "valence_top_at": "Γ", "conduction_bottom_at": "Γ", "least_direct_gap_eV": 6.13, "band_gap_with_spin_orbit_eV": 6.1}, "structure": {"cell": {"a": 13.592, "b": 9.344, "c": 9.966}, "sites": [["Sr", "2a", 0, 0, 0], ["Sr", "2b", 0.5, 0, 0.485], ["Sr", "4c", 0.1619, 0, 0.4815], ["Sr", "4c", 0.3329, 0, 0.9832], ["Br", "2a", 0, 0, 0.691], ["Br", "4c", 0.3305, 0, 0.6813], ["Br", "4c", 0.332, 0, 0.2858], ["Cl", "2a", 0, 0, 0.2926], ["Cl", "4e", 0.5, 0.1931, 0.9833], ["Cl", "8f", 0.1656, 0.1936, 0.9895]], "relaxed_in": "r²SCAN+rVV10", "starting_structure": "a calculated one from the Alexandria database"}, "ground_state": {"method": "r²SCAN+rVV10", "program": "dft", "energy_above_hull_meV_per_atom": 103, "band_gap_eV": 5.43, "magnetic_order": "none"}, "notes_on_the_results": {"notes": ["The gap with spin–orbit coupling is HSE06's, less the 0.03 eV that the coupling takes from the gap in r²SCAN on this structure."], "on_the_method": {"known_error": "In our tests on 19 halides to which it gave over 6 eV, HSE06 was 2 eV narrower than the measured gap on average."}}, "run_times": {"this_property": ["HSE06 single point with band energies (18 atoms, 8 k-points, bands at 4 k-points): 37 s on 16 vCPUs (Intel Xeon).", "r²SCAN single point, 2 runs (18 atoms): 15 s (16 k-points) and 41 s (64 k-points) on 4 vCPUs (Intel Xeon).", "r²SCAN single point with band energies (18 atoms, 16 k-points, bands at 46 k-points): 17 s on 16 vCPUs (Intel Xeon).", "r²SCAN single point with band energies (18 atoms, 16 k-points, bands at 5 k-points): 19 s on 4 vCPUs (Intel Xeon).", "r²SCAN+SOC single point with band energies (18 atoms, 16 k-points, with a search for the band edges over many further k-points): 4.0 min on 16 vCPUs (Intel Xeon).", "Together these used 83 vCPU-minutes.", "Of these, the runs added for a study of the band edges with spin–orbit coupling (methods run: r²SCAN, r²SCAN+SOC) used 73 vCPU-minutes.", "A calculation may also rest on runs that weren't added for it."]}}